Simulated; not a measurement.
{"material": "amorphous SiO₂/largely crystalline HfO₂ with an oxide layer of 50% Ti and 50% U", "family": "dipole layers between amorphous silica and largely crystalline hafnia", "design": {"dopant": "U", "codopant": "Ti", "share": 50}, "added_cations_1e14_per_cm2": {"Ti": 3.63, "U": 3.63}, "method": "Learned potentials made this structure. NEP89 quenched the two films, and PET-MAD relaxed them, and then, with every mass set to 25 u, melted the middle of the stack at 5000 K, held it at 3200 K for 4.5 ps, cooled it to 1400 K in 9 ps and then to 100 K, and relaxed it. r²SCAN at 500 eV (PAW, Γ point, dipole correction) then relaxed it for up to 12 steps, towards 0.12 eV/Å. Atoms tagged 0 stayed where the potentials put them, and those tagged 2 moved as one body. The undoped stacks' and crystalline oxides' values were calculated beforehand in the DFT code, with the same PAW files. A threshold shift is the vacuum step of a blank, which is the same stack with a layer of HfO₂, less this stack's.", "check_against_measurements": "This method missed its check: for six elements, differences between mean shifts were 0.32 V off, where 0.25 was allowed and predicting no change gives 0.44. That supports a large change's direction, and not its size. The other quantities are unchecked. Measured with Ti alone, in other stacks: about +0.25 V for 1 nm of its oxide (Maeng et al., Applied Physics Letters 96, 082905, 2010). No measured shift was compared for U.", "limits": "There is no silicon channel, gate metal or fixed charge, and the layer was put at the interface by hand. The potentials have no explicit long-range electrostatics. PET-MAD's energies favour large dipoles more than r²SCAN's do, so it probably exaggerates differences between layers. The slab's free faces can set its gap. The melt's height is fixed by an assumed volume for each oxide, which the added thickness mostly repeats.", "note": "This is one small glass. Its step scatters from glass to glass by 0.6 to 1.2 V, depending on the layer, so only the mean of many is a prediction. A state's shares are as the DFT code divides it among the atoms, and another division would give other shares.", "zero_of_the_shifts": "The blank only adds HfO₂ to HfO₂, which should shift nothing, yet its vacuum step lies 0.26 ± 0.05 V from that of the stack with no layer, for an unknown cause. So the zero of these shifts is unsure by about that much, and those from the blank were mostly more negative than the measured ones. This layer's mean shift is negative from the blank and positive from the stack with no layer, so the calculation doesn't show which way it moves a threshold.", "threshold_shift_of_all_cells_V": {"mean": -0.193, "standard_error": 0.068, "cells": 116, "mean_from_the_stack_with_no_layer": 0.072}, "r2SCAN": {"vacuum_step_hafnia_less_silica_eV": -0.444, "slab_gap_eV": 1.388, "highest_filled_state_shares": {"O": 0.95, "Si": 0.0, "Hf": 0.04, "U": 0.01, "Ti": 0.0}, "lowest_empty_state_shares": {"O": 0.09, "Si": 0.0, "Hf": 0.0, "U": 0.9, "Ti": 0.01}, "threshold_shift_V": -0.01, "largest_force_left_eV_per_angstrom": 0.112, "dopants": {"Ti": {"effective_coordination_number": 5.24, "oxygen_bond_angstrom": 1.939, "share_of_its_oxygens_on_Si": 0.26, "share_of_its_oxygens_on_Hf": 0.37}, "U": {"effective_coordination_number": 3.86, "oxygen_bond_angstrom": 1.97, "share_of_its_oxygens_on_Si": 0.17, "share_of_its_oxygens_on_Hf": 0.33}}, "Si_O_Si_bridges": 43, "oxygens_on_one_Si": 11, "O_O_bonds": 0}, "structure_from_the_learned_potentials": {"cell_angstrom": [10.5, 10.5, 30.0], "elements": "O O Si Si Si O O O Si O O Si O O Si O Si O Si Si O O O O O Si O Si O O O O Si O Si Si O O Si O O O O Si O O O O O O Si O O Si O O O O O O Si O Si O Si Si O O O Si Si O O O O O O O Hf O O Hf O Hf O Hf Hf O Hf O Hf Hf O O Hf O O O Hf O O O O O O Hf O O Hf O O Hf O O Hf O Hf O Hf O Hf Hf Hf O Hf O Hf O O O Hf O O O O O O O O O Hf O O Hf O O U O U O Ti O O O U Ti O O O O O O Ti O Ti O U O O O O O", "tags": "1110001110011001101110100001111000000010001001111010111100111110101110002211112111212211122112112221222112211121111121111221221112121211221111121111111111111111111111111111", "positions_angstrom": [[7.078, 8.772, 10.481], [0.344, 2.564, 12.668], [1.915, 6.279, 11.325], [5.177, 0.056, 6.954], [10.236, 8.836, 7.34], [8.065, 0.122, 8.653], [2.914, 5.72, 17.353], [4.942, 2.71, 14.65], [7.539, 10.252, 10.126], [1.141, 4.42, 7.734], [4.697, 5.555, 5.773], [1.68, 3.258, 12.013], [0.15, 1.408, 9.489], [2.021, 5.082, 5.369], [1.091, 3.98, 6.167], [8.526, 7.208, 12.157], [4.943, 5.549, 11.635], [6.965, 6.523, 6.917], [10.366, 10.415, 9.984], [4.698, 3.958, 9.262], [4.826, 5.04, 13.174], [5.476, 10.496, 8.517], [8.073, 6.676, 9.409], [4.266, 1.364, 6.555], [8.49, 2.088, 6.924], [3.159, 6.142, 5.899], [2.283, 10.496, 5.583], [5.011, 0.954, 9.735], [1.37, 4.857, 11.879], [1.328, 10.255, 10.687], [5.29, 4.286, 10.731], [9.384, 10.019, 6.544], [2.674, 8.983, 6.097], [4.204, 9.258, 6.675], [2.622, 1.268, 6.567], [8.585, 3.684, 6.58], [8.774, 4.814, 7.761], [2.877, 6.382, 7.486], [1.971, 1.103, 9.821], [6.706, 0.15, 6.348], [2.934, 7.616, 5.215], [1.292, 8.655, 6.929], [3.556, 6.306, 11.316], [8.154, 0.487, 7.075], [1.854, 2.555, 5.989], [8.974, 0.001, 10.938], [3.193, 4.486, 9.21], [8.038, 0.542, 20.969], [4.978, 2.413, 9.082], [9.471, 7.399, 7.147], [3.599, 6.06, 15.967], [7.084, 4.106, 5.99], [6.117, 6.649, 11.448], [4.019, 3.835, 13.973], [6.399, 0.803, 10.69], [10.267, 7.846, 14.492], [10.009, 3.853, 5.734], [5.543, 4.683, 8.137], [1.462, 7.52, 12.273], [1.432, 6.347, 9.751], [7.552, 7.252, 10.848], [5.12, 6.601, 16.184], [5.879, 2.688, 16.025], [2.164, 1.002, 8.127], [8.38, 4.06, 14.803], [2.068, 5.464, 8.55], [2.036, 2.554, 10.622], [3.577, 0.62, 10.3], [8.985, 5.57, 15.023], [8.352, 6.4, 7.779], [6.032, 5.204, 6.663], [10.206, 9.215, 8.92], [9.354, 3.33, 23.14], [1.848, 10.191, 22.521], [2.701, 1.914, 20.772], [4.813, 4.084, 19.943], [6.633, 9.318, 17.56], [6.074, 9.569, 20.358], [3.291, 8.591, 22.97], [5.047, 0.674, 18.442], [7.585, 4.457, 21.046], [9.69, 6.47, 17.012], [9.933, 8.675, 24.785], [5.854, 3.704, 21.781], [1.879, 1.596, 24.446], [3.06, 1.555, 22.783], [6.666, 7.117, 17.688], [4.963, 5.766, 21.894], [4.174, 2.362, 19.103], [4.108, 3.373, 22.936], [8.666, 1.412, 22.936], [10.02, 10.461, 20.521], [8.101, 7.631, 16.277], [6.79, 4.747, 23.681], [5.938, 0.19, 22.024], [7.637, 2.473, 18.915], [9.745, 7.025, 22.899], [7.192, 7.738, 24.711], [5.916, 6.611, 23.76], [6.295, 1.082, 16.092], [9.859, 10.166, 22.645], [1.484, 3.547, 22.647], [1.96, 8.643, 24.6], [3.347, 9.081, 17.889], [8.915, 10.258, 18.746], [0.605, 6.917, 24.36], [1.702, 6.806, 22.661], [0.402, 1.118, 16.522], [5.904, 7.546, 20.705], [1.533, 2.586, 15.006], [1.871, 5.022, 24.669], [4.121, 10.412, 16.784], [0.303, 8.552, 20.582], [10.423, 3.209, 18.89], [7.027, 0.552, 19.108], [7.07, 3.732, 15.697], [8.699, 5.234, 22.901], [7.374, 8.901, 14.13], [1.093, 3.235, 20.59], [5.197, 9.301, 15.412], [0.529, 6.542, 20.687], [3.002, 5.167, 22.961], [0.491, 3.379, 24.341], [5.392, 1.747, 20.755], [8.361, 8.534, 23.306], [9.875, 1.414, 24.628], [2.197, 8.941, 19.467], [10.05, 4.815, 21.171], [7.427, 7.436, 19.465], [7.358, 10.328, 23.304], [3.458, 5.512, 19.259], [9.895, 5.205, 24.681], [2.456, 3.628, 18.846], [5.376, 8.382, 22.523], [7.415, 7.008, 22.206], [10.03, 6.052, 18.968], [3.921, 6.758, 24.021], [4.287, 0.015, 23.208], [7.947, 5.441, 17.762], [2.868, 1.62, 17.303], [8.639, 4.2, 19.304], [6.764, 2.131, 22.777], [2.242, 5.088, 20.915], [0.667, 10.264, 24.234], [2.541, 9.827, 15.374], [8.896, 10.329, 16.039], [1.726, 8.75, 13.992], [3.023, 3.15, 12.924], [8.736, 2.322, 11.934], [6.689, 6.531, 14.141], [0.04, 1.532, 14.688], [0.65, 10.403, 13.728], [10.355, 1.778, 21.294], [8.743, 1.215, 13.398], [5.356, 7.806, 13.983], [7.203, 9.838, 15.877], [5.068, 3.132, 17.339], [8.065, 3.86, 13.214], [4.026, 8.806, 13.126], [0.927, 0.026, 18.988], [0.462, 4.748, 16.686], [8.579, 3.334, 10.489], [8.586, 7.359, 14.074], [3.329, 4.624, 15.204], [10.203, 10.071, 17.429], [3.422, 8.602, 20.961], [1.45, 3.103, 16.97], [3.003, 7.146, 14.878], [2.002, 6.989, 19.373], [4.994, 6.789, 19.032], [0.142, 8.328, 17.281], [9.475, 2.936, 15.237]]}, "structure_after_r2SCAN": {"cell_angstrom": [10.5, 10.5, 30.0], "elements": "O O Si Si Si O O O Si O O Si O O Si O Si O Si Si O O O O O Si O Si O O O O Si O Si Si O O Si O O O O Si O O O O O O Si O O Si O O O O O O Si O Si O Si Si O O O Si Si O O O O O O O Hf O O Hf O Hf O Hf Hf O Hf O Hf Hf O O Hf O O O Hf O O O O O O Hf O O Hf O O Hf O O Hf O Hf O Hf O Hf Hf Hf O Hf O Hf O O O Hf O O O O O O O O O Hf O O Hf O O U O U O Ti O O O U Ti O O O O O O Ti O Ti O U O O O O O", "tags": "1110001110011001101110100001111000000010001001111010111100111110101110002211112111212211122112112221222112211121111121111221221112121211221111121111111111111111111111111111", "positions_angstrom": [[7.012, 8.806, 10.424], [0.362, 2.623, 12.553], [1.988, 6.309, 11.286], [5.177, 0.056, 6.954], [10.236, 8.836, 7.34], [8.065, 0.122, 8.653], [2.994, 6.098, 17.039], [4.961, 2.708, 14.603], [7.539, 10.274, 10.122], [1.141, 4.42, 7.734], [4.697, 5.555, 5.773], [1.74, 3.3, 11.968], [0.132, 1.411, 9.536], [2.021, 5.082, 5.369], [1.091, 3.98, 6.167], [8.622, 7.356, 12.002], [5.031, 5.551, 11.6], [6.965, 6.523, 6.917], [10.367, 10.399, 9.999], [4.69, 3.955, 9.246], [5.036, 4.999, 13.113], [5.476, 10.496, 8.517], [8.095, 6.707, 9.373], [4.266, 1.364, 6.555], [8.49, 2.088, 6.924], [3.159, 6.142, 5.899], [2.283, 10.496, 5.583], [5.012, 0.957, 9.729], [1.435, 4.901, 11.861], [1.34, 10.248, 10.691], [5.331, 4.285, 10.686], [9.384, 10.019, 6.544], [2.674, 8.983, 6.097], [4.204, 9.258, 6.675], [2.622, 1.268, 6.567], [8.585, 3.684, 6.58], [8.774, 4.814, 7.761], [2.877, 6.382, 7.486], [1.99, 1.1, 9.821], [6.706, 0.15, 6.348], [2.934, 7.616, 5.215], [1.292, 8.655, 6.929], [3.626, 6.317, 11.352], [8.154, 0.487, 7.075], [1.854, 2.555, 5.989], [8.973, -0.029, 10.937], [3.192, 4.5, 9.223], [8.091, 0.915, 20.581], [4.931, 2.405, 9.06], [9.471, 7.399, 7.147], [3.685, 6.335, 15.64], [7.084, 4.106, 5.99], [6.168, 6.674, 11.359], [4.118, 3.881, 13.88], [6.414, 0.848, 10.671], [10.424, 8.028, 14.325], [10.009, 3.853, 5.734], [5.543, 4.683, 8.137], [1.496, 7.62, 12.105], [1.465, 6.375, 9.733], [7.572, 7.314, 10.772], [5.182, 6.961, 15.821], [6.054, 2.949, 15.855], [2.164, 1.002, 8.127], [8.415, 4.343, 14.482], [2.068, 5.464, 8.55], [2.077, 2.563, 10.586], [3.585, 0.598, 10.304], [9.012, 5.849, 14.692], [8.352, 6.4, 7.779], [6.032, 5.204, 6.663], [10.206, 9.215, 8.92], [9.382, 3.708, 22.764], [1.877, 10.569, 22.145], [2.732, 2.289, 20.398], [4.827, 4.419, 19.62], [6.794, 9.588, 17.222], [6.185, 9.914, 19.978], [3.319, 8.969, 22.594], [5.111, 0.976, 18.104], [7.605, 4.839, 20.669], [9.871, 6.82, 16.664], [9.961, 9.053, 24.409], [5.893, 4.061, 21.426], [1.907, 1.974, 24.07], [3.088, 1.933, 22.407], [6.773, 7.415, 17.376], [4.98, 6.167, 21.498], [4.219, 2.678, 18.774], [4.136, 3.751, 22.56], [8.694, 1.79, 22.559], [10.062, 10.825, 20.178], [8.227, 8.013, 15.906], [6.818, 5.125, 23.304], [5.971, 0.534, 21.642], [7.762, 2.848, 18.578], [9.773, 7.403, 22.523], [7.22, 8.116, 24.335], [5.944, 6.989, 23.384], [6.681, 1.433, 16.019], [9.888, 10.544, 22.269], [1.512, 3.925, 22.27], [1.988, 9.021, 24.224], [3.372, 9.455, 17.485], [8.986, 10.613, 18.363], [0.634, 7.295, 23.984], [1.731, 7.184, 22.285], [0.55, 1.438, 16.303], [5.97, 7.911, 20.35], [1.43, 2.988, 14.79], [1.9, 5.4, 24.293], [4.176, 10.806, 16.45], [0.353, 8.914, 20.216], [10.512, 3.629, 18.458], [7.115, 0.936, 18.714], [7.038, 4.096, 15.287], [8.727, 5.612, 22.525], [7.47, 9.204, 13.8], [1.131, 3.608, 20.222], [5.378, 9.756, 15.084], [0.586, 6.914, 20.343], [3.031, 5.545, 22.585], [0.519, 3.757, 23.964], [5.43, 2.091, 20.391], [8.39, 8.912, 22.93], [9.903, 1.792, 24.252], [2.239, 9.289, 19.085], [10.081, 5.18, 20.774], [7.526, 7.729, 19.132], [7.387, 10.706, 22.928], [3.539, 5.872, 18.94], [9.924, 5.583, 24.305], [2.52, 3.992, 18.469], [5.404, 8.76, 22.147], [7.444, 7.382, 21.843], [10.128, 6.43, 18.591], [3.949, 7.136, 23.645], [4.315, 0.393, 22.832], [8.056, 5.784, 17.367], [3.018, 1.991, 16.951], [8.703, 4.588, 18.954], [6.802, 2.493, 22.391], [2.277, 5.441, 20.549], [0.695, 10.642, 23.858], [2.659, 10.086, 14.963], [9.142, 10.712, 15.574], [1.778, 8.989, 13.678], [3.109, 3.184, 12.844], [8.813, 2.464, 11.688], [6.748, 6.868, 13.891], [-0.133, 1.687, 14.568], [0.611, 10.584, 13.58], [10.397, 2.159, 20.899], [8.694, 1.452, 13.216], [5.466, 8.175, 13.716], [7.391, 10.115, 15.579], [5.262, 3.475, 17.139], [8.196, 4.09, 12.882], [4.114, 9.116, 12.841], [1.0, 0.4, 18.67], [0.596, 5.219, 16.235], [8.669, 3.437, 10.231], [8.686, 7.624, 13.885], [3.431, 4.801, 15.036], [10.329, 10.408, 17.134], [3.47, 9.032, 20.575], [1.535, 3.521, 16.633], [3.055, 7.358, 14.512], [2.088, 7.345, 19.055], [5.089, 7.136, 18.658], [0.311, 8.678, 17.002], [9.42, 3.191, 15.056]]}, "run_times": ["melt and quench of 2 cells with the learned potential PET-MAD, 64 runs (172 atoms): 2,239 to 7,518 s each on 4 vCPUs (AMD EPYC, Intel Xeon).", "r²SCAN relaxation, 127 runs (172 atoms): 419 to 7,161 s each on 16 vCPUs (AMD EPYC, Intel Xeon).", "HSE06 single point, 3 runs (172 atoms): 728 to 854 s each on 16 vCPUs (AMD EPYC)."]}